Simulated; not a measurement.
{"formula": "MnRuGe4", "space_group": "I4/mcm", "property": "orbital make-up of the electronic states", "method": {"name": "r²SCAN, with Löwdin's projections of the states", "program": "our DFT code", "known_error": "In our tests on 61 crystals, our DFT code and VASP agreed within 0.05 eV on a centre and 1 point on a share nine times in ten, but another choice of orbitals often changes a share by 10 to 60% of itself, and typically moves a centre by 0.1 eV, or by 0.3 for an early metal's d and 0.7 for a metal's p."}, "notes": ["Our DFT code projects the states on free atoms' orbitals, made orthogonal by Löwdin's method, and our own script averages over energy, so counts and shares are approximate.", "A shell's centre is the mean energy of the middle 80% of its filled states, over all its element's atoms, and its marks are the means around their 10% and 90% points. Its count includes its share of the bonds, so a formally empty shell has one too.", "Energies are from the Fermi level, and states are counted down to −12 eV, or −17 for Ge 4s and Ge 4p. A shell may have gaps between its marks, so its centre is a mean and needn't be a level. Weight in a distant band can pull a mark far out, and the centre too.", "Densities of states are of both spins, and are converged to about 5%, except beside narrow peaks and in dips. Those at the Fermi level are averaged over about 0.1 eV, so beside a steep edge they take in its tail.", "The rest of the states lies in shells that aren't named, such as most elements' outer s, or in no orbital, as between the atoms. Most metals' empty p shells aren't projected on, so their neighbours' counts and shares take in part of that weight.", "The remaining notes are on the crystal's structure and ground state.", "r²SCAN can give a metal moments that are too large, or that the real one lacks, and can choose the wrong order."], "values": {"filled_shells": {"Mn 3d": {"electrons_per_atom": 5.6, "centre_eV": -3.18, "lower_mark_eV": -5.0, "upper_mark_eV": -1.2}, "Ru 4d": {"electrons_per_atom": 7.4, "centre_eV": -3.2, "lower_mark_eV": -6.1, "upper_mark_eV": -1.4}, "Ge 4s": {"electrons_per_atom": 1.5, "centre_eV": -8.76, "lower_mark_eV": -12.1, "upper_mark_eV": -3.4}, "Ge 4p": {"electrons_per_atom": 2.7, "centre_eV": -4.05, "lower_mark_eV": -9.5, "upper_mark_eV": -1.1}}, "states_at_the_fermi_level_per_eV_per_atom": 0.087, "mean_states_per_eV_per_atom_in_ranges_from_the_fermi_level": {"−1.5 to 0 eV": 0.37, "−0.3 to 0 eV": 0.082, "0 to 0.3 eV": 0.14, "0 to 1.5 eV": 0.48}, "shares_at_the_fermi_level_percent": {"Ge 4p": 44, "Ru 4d": 17, "Mn 3d": 16, "Ge 4s": 16, "the rest": 7}, "states_at_the_fermi_level_per_eV_per_atom_of_its_element": {"Mn 3d": 0.084, "Ru 4d": 0.088, "Ge 4s": 0.02, "Ge 4p": 0.058}}, "structure": {"cell": {"a": 6.093, "c": 10.413}, "sites": [["Mn", "4c", 0, 0, 0], ["Ru", "4a", 0, 0, 0.25], ["Ge", "16l", 0.1481, 0.6481, 0.1355]], "relaxed_in": "r²SCAN", "starting_structure": "a calculated one from the Alexandria database"}, "ground_state": {"method": "r²SCAN", "program": "our DFT code", "energy_above_hull_meV_per_atom": 59, "magnetic_order": "antiferromagnetic"}, "notes_on_the_results": {"notes": ["Within 1.5 eV of the Fermi level the density of states, per eV and atom and averaged over about 0.1 eV, is highest (0.69) at +1.35 eV. Within 1.5 eV of the Fermi level it is lowest (0.076) at −0.05 eV."]}, "run_times": {"this_property": ["Our DFT code, r²SCAN single point with density of states (12 atoms, 7×7×7 k-mesh, 13×13×13 k-mesh for the density of states, spin-polarised): 39 s on 16 vCPUs (AMD EPYC)."]}}